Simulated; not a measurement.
{"formula": "CdZn3Te4", "space_group": "P-43m", "property": "point defect", "of": {"defect": "F on Te's site"}, "method": {"name": "HSE06 supercell at one k-point, with the atoms held where r²SCAN+rVV10 left them after a search in PBEsol, and corrected for its size", "program": "VASP 6.6.1, with our DFT code for the band gap and the permittivities, and pydefect 0.10.1 for the correction", "known_error": "Twenty donors' levels were 0.13 eV from measured ones on average, but the eight deeper than 0.1 eV were 0.3 off and the worst 1.2."}, "notes": ["Charges from +1 to −3 were calculated, in a supercell of 48 atoms whose images lie 10.7 Å apart. There, at one mean-value k-point, away from Γ, VASP relaxed 19 defect structures with PBEsol, and then, with r²SCAN+rVV10, the best at each charge that the defect held. A relaxation stops, often at its first step in the second functional, once it is predicted to gain under 4 meV more in the first or 8 meV in the second, and that gain is counted. One that runs out of steps may have up to 50 meV left. The size correction (after Kumagai and Oba) uses a static permittivity of 10.5.", "Only the nearest neighbours are listed, so longer bonds may be left out.", "The remaining notes are on the crystal's structure and ground state.", "The gap in r²SCAN+rVV10 is typically 20 to 30% too narrow, by our tests.", "With spin–orbit coupling a gap in r²SCAN+rVV10 is usually too narrow, so it needn't be nearer the real one than the gap without."], "values": {"host_band_gap_eV": 2.04, "stable_charges": [1, -1], "transition_levels": [{"charges": "+1/-1", "above_valence_band_eV": 1.3, "below_conduction_band_eV": 0.74}]}, "structure": {"cell": {"a": 6.192}, "sites": [["Cd", "1a", 0, 0, 0], ["Zn", "3c", 0, 0.5, 0.5], ["Te", "4e", 0.2598, 0.2598, 0.2598]], "relaxed_in": "r²SCAN+rVV10", "starting_structure": "an ordered model of a disordered alloy, made by putting other elements into a structure from the Materials Project or the Crystallography Open Database and relaxing it with the learned potential PET-OMat"}, "ground_state": {"method": "r²SCAN+rVV10", "program": "our DFT code", "energy_above_hull_meV_per_atom": 11, "magnetic_order": "none"}, "notes_on_the_results": {"notes": ["VASP then ran HSE06 on six of the defect's structures and on the perfect cell, with the atoms held. Those are the states that were stable in r²SCAN or might become so, and the hybrid hasn't tested any other charge. The valence-band top is the perfect cell's highest level, moved by r²SCAN's step from its k-point to the true top, and the gap of 2.0 eV is HSE06's by our DFT code. These values leave out spin–orbit coupling, which narrows the ground state's gap by 0.27 eV.", "As the Fermi level rises through the gap, the defect's charge goes from +1 to −1. (+1/−1) lies 1.30 eV above the valence-band top and 0.74 eV below the conduction-band bottom. It takes more than one electron at once (negative U), and there the charge 0 lies 0.38 eV higher.", "Counting from the valence-band top, the study from r²SCAN+rVV10's energies, in the same gap, has (+1/−1) at 1.11 eV.", "At a charge of +1, it has 2 Zn at 2.13 Å and 1 Cd at 2.71 Å, where Te had 3 Zn at 2.65 Å and 1 Cd at 2.79 Å, and lies 0.8 Å off the site. At a charge of −1, it has 2 Zn at 2.04 Å and 1 Cd at 2.73 Å, where Te had 3 Zn at 2.65 Å and 1 Cd at 2.79 Å, and lies 1.3 Å off the site, and one Cd atom has moved 1.3 Å towards the defect's site."]}, "run_times": {"this_property": ["Our DFT code, r²SCAN single point, 2 runs (8 atoms): 6 s (54 k-points) and 10 s (256 k-points) on 4 vCPUs (AMD EPYC).", "Our DFT code, r²SCAN single point with band energies, 3 runs (8 atoms): from 6 s (5×5×5 k-mesh, bands at 4 k-points) to 10 s (54 k-points, bands at 19 k-points) on 4 vCPUs (AMD EPYC), summing to 25 s.", "Our DFT code, HSE06 single point with band energies (8 atoms, 54 k-points, bands at 1 k-point): 18 s on 16 vCPUs (AMD EPYC).", "Our DFT code, r²SCAN DFPT Γ-point phonons, permittivity and Born charges with their ground state (8 atoms, 54 k-points, 6×6×6 k-mesh for the density and further k-points of its own for the field's response): 75 s on 4 vCPUs (AMD EPYC).", "pydefect, finite-size charge corrections, 30 runs: 1 to 3 s each on 4 vCPUs, summing to 65 s.", "Its runs, timed or not, include those on the perfect crystal, and the semilocal search for the defect's structures."]}}